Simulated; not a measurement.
{"molecule": "FeO", "what": "How iron monoxide ionises, takes up an electron and breaks into ions, in the gas", "formula": "FeO", "about": "Each species is calculated as one molecule in vacuum, in its lowest form found. Molecules are chosen to fill series, and some have never been made.", "series": ["The ions of MO, in the gas", "The ions of FeOFₙ, in the gas", "The ions of FeOClₙ, in the gas", "The ions of FeOBrₙ, in the gas", "The ions of FeO(OH)ₙ, in the gas", "Ions by the loss of O from MO, in the gas", "Ions by the loss of O from FeOFₙ, in the gas", "Ions by the loss of O from FeOClₙ, in the gas", "Ions by the loss of O from FeOBrₙ, in the gas", "Ions by the loss of O from FeO(OH)ₙ, in the gas"], "method": {"program": "PySCF 2.15.1, with density fitting. Our own code converges most of its orbitals, by direct minimisation, moves the atoms, and does some of its sums in a faster order.", "structures": "Relaxed in ωB97X-D3(BJ) and def2-TZVP (def2-SVP on C and H past 12 atoms), with core potentials beyond Kr, and with diffuse s and p functions for an anion. Differences of its forces gave the harmonic vibrations. Hirshfeld's charges and spins rest on spherical, spin-restricted Hartree–Fock atoms in their ground configurations, with fractional fillings.", "search": "A neutral's shapes, conformers and spins were searched with the learned potential OrbMol-v2, and then with DFT. Each ion was relaxed in its likely spins, first in def2-SVP, from the neutral's structure, from forms that the potential proposed and, with up to 8 atoms, from stretched and bent ones. It's the lowest form that any start reached, even if its bonds changed. Other isomers weren't searched for, and may lie lower.", "energies": "Differences of single points on those structures, with all electrons and scalar relativity (X2C), in x2c-TZVPPall with diffuse s, p and d functions (on H, x2c-TZVPall with a diffuse s). Each electronic state is the lowest found in ωB97X-D3(BJ), and the other methods start from it. Open shells are unrestricted, and so is a singlet where that was found to lower it. The main method is ωB97M-V, whose VV10 term is added after convergence, and B2GP-PLYP is a double hybrid. Each species has the spin that is lowest in ωB97M-V, unless all three other functionals put another lower. PBE0, and r²SCAN more so, tend to spread a hole or an extra electron too widely, which makes such ions too stable. An anion counts only if it holds its electron, in ωB97M-V and at its own structure, since the energy of one that doesn't depends on the basis.", "CCSD(T)": "On BHandHLYP's determinant of the same state, in x2c-QZVPPall with diffuse s to f functions (on H, x2c-TZVPPall with diffuse s and p). The empty orbitals are cut to the natural ones with fillings over about 10⁻⁴, and MP2 adds the rest. The valence is correlated, with the outer core of groups 1 to 12 and the filled d shell of groups 13 and 14. It isn't extrapolated to a complete basis.", "shared_terms": "Every method's value includes the same spin–orbit shift, from two-component X2C with Boettger's screening, in a split-valence basis, with 30% exact and 70% non-collinear Slater exchange, whose spin part is scaled where a transition metal's spin would otherwise change. In tests that scaling itself lowered a state by up to 0.14 eV (2% of an ionisation energy), and which states had it isn't recorded. The shift can also miss much of a degenerate level's lowering, which matters most in small radicals of heavy metals. Adiabatic values and thresholds are for 0 K, with the same unscaled zero-point energies. Vertical ones have none. An affinity is positive where the anion lies below the neutral."}, "checks_against_measurements": ["On 24 measured vertical ionisation energies of transition metals' compounds (d⁰ and d¹⁰ halides and oxides, metallocenes and two carbonyls), ωB97M-V is off by a mean of 0.22 eV (2.3%), which passes the limit of 5% that was set beforehand, as do its trends. Its mean signed error is -0.7%, and its largest is 0.64 eV. Its differences between related molecules are 32% off, and 27 of the 30 that are clearly not zero have the right sign. The other methods' mean errors are PBE0-D3(BJ) 3.5% on 24, r²SCAN-D4 4.2% on 24, B2GP-PLYP-D3(BJ) 4.2% on 24, CCSD(T) 1.6% on 16.", "On 23 measured adiabatic ionisation energies of transition metals' compounds (small oxides, carbonyls, Cp compounds and three monofluorides), ωB97M-V is off by a mean of 0.22 eV (2.9%), which passes the limit of 5% that was set beforehand, as do its trends. Its mean signed error is -1.8%, and its largest is 0.68 eV. Its differences between related molecules are 16% off, and 37 of the 38 that are clearly not zero have the right sign. The other methods' mean errors are PBE0-D3(BJ) 2.4% on 23, r²SCAN-D4 2.7% on 23, B2GP-PLYP-D3(BJ) 7.1% on 23, CCSD(T) 1.7% on 14.", "On 36 measured adiabatic electron affinities of transition metals' compounds (mostly oxides and carbonyls, with only two halides), ωB97M-V is off by a mean of 0.20 eV (9.8%), which passes the limit of 12% that was set beforehand, as do its trends. Its mean signed error is -5.6%, and its largest is 0.82 eV. Its differences between related molecules are 32% off, and 71 of the 72 that are clearly not zero have the right sign. The other methods' mean errors are PBE0-D3(BJ) 9.5% on 36, r²SCAN-D4 10.7% on 36, B2GP-PLYP-D3(BJ) 18.5% on 36, CCSD(T) 4.9% on 30.", "On 14 measured vertical detachment energies (two thirds of them of metal halides' closed-shell anions), ωB97M-V is off by a mean of 0.13 eV (2.7%), but that is too few to judge. It gave no value for 1 more. Its mean signed error is -2.0%, and its largest is 0.22 eV. Its differences between related molecules are 17% off, and 5 of the 5 that are clearly not zero have the right sign. The other methods' mean errors are PBE0-D3(BJ) 11.1% on 14, r²SCAN-D4 15.0% on 14, B2GP-PLYP-D3(BJ) 5.4% on 14, CCSD(T) 1.2% on 14.", "On 16 measured thresholds of dissociative ionisation (of halomethanes, three hydrides and three carbonyls), ωB97M-V is off by a mean of 0.25 eV (2.1%), which passes the limit of 3% that was set beforehand, as do its trends. It had no case like this one, so this counts as unchecked.", "Vertical affinities and the other thresholds have no check of their own."], "check_of_the_search": "120 of these molecules, of up to 25 atoms, were drawn at random and calculated again from other starts, with twice the search. Of 63 main-group ones, 59 kept their ionisation energies and adiabatic affinity within 0.05 eV (about 0.5% of an ionisation energy), and in 1 a value changed by over 0.2 eV or only one search found the ion. Of 57 with a transition metal, 54 kept their ionisation energies and adiabatic affinity within 0.05 eV (about 0.5% of an ionisation energy), and in none a value changed by over 0.2 eV or only one search found the ion.", "check_in_a_second_code": "Psi4 1.11 repeated ωB97M-V's single points for 56 small molecules drawn at random, from its own first guess and with no search for the electronic state. Of 99 adiabatic ionisation energies and affinities, 88 agree within 0.02 eV (about 0.2% of an ionisation energy, or 1% of an affinity), and 9 differ by over 0.1 eV. In 8 of those Psi4's total energies are the higher, as they would be if it stopped in a higher state. The median difference is 0.3 meV. ", "doubts": ["Some of these results are doubtful; see the notes after them."], "ionisation": {"vertical_ionisation_energy": {"eV": {"ωB97M-V": 8.67, "PBE0-D3(BJ)": 8.63, "r²SCAN-D4": 8.7, "B2GP-PLYP-D3(BJ)": 7.88, "CCSD(T)": 8.48}, "agreement": "They agree on its sign, and span 0.82 eV (9% of ωB97M-V's).", "of_which_eV": {"spin–orbit": 0.0}}, "adiabatic_ionisation_energy": {"eV": {"ωB97M-V": 8.66, "PBE0-D3(BJ)": 8.63, "r²SCAN-D4": 8.7, "B2GP-PLYP-D3(BJ)": 7.89, "CCSD(T)": 8.47}, "agreement": "They agree on its sign, and span 0.81 eV (9% of ωB97M-V's).", "of_which_eV": {"zero-point": -0.01, "spin–orbit": 0.0}}, "the_ion's_relaxation_from_the_neutral's_structure_in_ωB97M-V_eV": 0.0, "the_orbital_that_is_emptied_in_ωB97M-V": {"percent_on": {"Fe 3d": 100}, "rms_radius_Å": 0.8, "without_that_electron_it_is_a": "sextet"}}, "attachment": {"vertical_electron_affinity": {"eV": {"ωB97M-V": 1.51, "PBE0-D3(BJ)": 1.31, "r²SCAN-D4": 1.34, "B2GP-PLYP-D3(BJ)": 1.81, "CCSD(T)": 1.43}, "agreement": "They agree on its sign, and span 0.50 eV (33% of ωB97M-V's).", "of_which_eV": {"spin–orbit": 0.0}}, "adiabatic_electron_affinity": {"eV": {"ωB97M-V": 1.58, "PBE0-D3(BJ)": 1.38, "r²SCAN-D4": 1.38, "B2GP-PLYP-D3(BJ)": 1.89, "CCSD(T)": 1.51}, "agreement": "They agree on its sign, and span 0.51 eV (32% of ωB97M-V's).", "of_which_eV": {"zero-point": 0.01, "spin–orbit": 0.05}}, "anion's_vertical_detachment_energy": {"eV": {"ωB97M-V": 1.62, "PBE0-D3(BJ)": 1.42, "r²SCAN-D4": 1.43, "B2GP-PLYP-D3(BJ)": 1.99, "CCSD(T)": 1.55}, "agreement": "They agree on its sign, and span 0.57 eV (35% of ωB97M-V's).", "of_which_eV": {"spin–orbit": 0.05}}, "the_ion's_relaxation_from_the_neutral's_structure_in_ωB97M-V_eV": -0.03, "the_extra_electron's_orbital_in_the_relaxed_anion_in_ωB97M-V": {"percent_on": {"Fe 4s": 76, "Fe 3d": 5, "beyond the free atoms' filled and partly filled shells": 17}, "rms_radius_Å": 2.1, "without_that_electron_it_is_a": "quintet"}}, "breaking": {"a_threshold_is": "The least energy that an electron has to bring, for two parts at rest in their lowest forms. An ion can appear later than that, since no barrier or rate of breaking is calculated, and attachment happens only at the molecule's resonances, which aren't calculated either. A negative threshold means that the step gives out energy. To break a bond into neutrals or an ion pair, an electron usually has to excite the molecule first, which can take several eV more than the energy given. Only the breaks that are listed were calculated, and another, such as one within a ligand or the loss of H2 or HX, may need less.", "breaks": [{"parts": [{"species": "Fe", "name": "iron atom", "spins": {"Fe": "quintet", "Fe⁺": "sextet", "Fe⁻": "quartet"}, "in_ωB97M-V_eV": {"adiabatic ionisation energy": 8.07, "adiabatic electron affinity": 0.11}}, {"species": "O", "name": "oxygen atom", "spins": {"O": "triplet", "O⁺": "quartet", "O⁻": "doublet"}, "in_ωB97M-V_eV": {"adiabatic ionisation energy": 13.79, "adiabatic electron affinity": 1.47}}], "thresholds": [{"bond dissociation energy at 0 K": "FeO → Fe + O", "eV": {"ωB97M-V": 3.81, "PBE0-D3(BJ)": 4.13, "r²SCAN-D4": 4.94, "B2GP-PLYP-D3(BJ)": 3.36, "CCSD(T)": 4.06}, "agreement": "They agree on its sign, and span 1.58 eV (41% of ωB97M-V's).", "of_which_eV": {"zero-point": -0.06, "spin–orbit": 0.0}}, {"dissociative ionisation": "e⁻ + FeO → Fe⁺ + O + 2 e⁻", "eV": {"ωB97M-V": 11.88, "PBE0-D3(BJ)": 11.79, "r²SCAN-D4": 12.68, "B2GP-PLYP-D3(BJ)": 11.16, "CCSD(T)": 11.94}, "agreement": "They agree on its sign, and span 1.52 eV (13% of ωB97M-V's).", "of_which_eV": {"zero-point": -0.06, "spin–orbit": 0.0}, "dissociation_energy_of_FeO⁺_into_these_in_ωB97M-V_eV": 3.22}, {"dissociative ionisation": "e⁻ + FeO → Fe + O⁺ + 2 e⁻", "eV": {"ωB97M-V": 17.6, "PBE0-D3(BJ)": 17.96, "r²SCAN-D4": 18.63, "B2GP-PLYP-D3(BJ)": 17.01, "CCSD(T)": 17.56}, "agreement": "They agree on its sign, and span 1.62 eV (9% of ωB97M-V's).", "of_which_eV": {"zero-point": -0.06, "spin–orbit": 0.0}, "dissociation_energy_of_FeO⁺_into_these_in_ωB97M-V_eV": 8.94}, {"dissociative attachment": "e⁻ + FeO → Fe⁻ + O", "eV": {"ωB97M-V": 3.7, "PBE0-D3(BJ)": 3.9, "r²SCAN-D4": 4.48, "B2GP-PLYP-D3(BJ)": 3.3, "CCSD(T)": 4.14}, "agreement": "They agree on its sign, and span 1.18 eV (32% of ωB97M-V's).", "of_which_eV": {"zero-point": -0.06, "spin–orbit": 0.0}, "dissociation_energy_of_FeO⁻_into_these_in_ωB97M-V_eV": 5.29}, {"dissociative attachment": "e⁻ + FeO → Fe + O⁻", "eV": {"ωB97M-V": 2.34, "PBE0-D3(BJ)": 2.77, "r²SCAN-D4": 3.45, "B2GP-PLYP-D3(BJ)": 1.99, "CCSD(T)": 2.67}, "agreement": "They agree on its sign, and span 1.46 eV (62% of ωB97M-V's).", "of_which_eV": {"zero-point": -0.06, "spin–orbit": 0.0}, "dissociation_energy_of_FeO⁻_into_these_in_ωB97M-V_eV": 3.93}, {"ion pair": "e⁻ + FeO → Fe⁺ + O⁻ + e⁻", "eV": {"ωB97M-V": 10.41, "PBE0-D3(BJ)": 10.43, "r²SCAN-D4": 11.19, "B2GP-PLYP-D3(BJ)": 9.79, "CCSD(T)": 10.54}, "agreement": "They agree on its sign, and span 1.40 eV (13% of ωB97M-V's).", "of_which_eV": {"zero-point": -0.06, "spin–orbit": 0.0}}]}], "notes": ["In ωB97M-V the lowest dissociative ionisation here is e⁻ + FeO → Fe⁺ + O + 2 e⁻, at 11.88 eV. It's the lowest in the other methods too.", "In ωB97M-V the lowest dissociative attachment here is e⁻ + FeO → Fe + O⁻, at 2.34 eV. It's the lowest in the other methods too."]}, "structures": [{"species": "FeO", "spin": "quintet", "⟨S²⟩_in_ωB97M-V": 6.03, "spins_relaxed": ["singlet", "triplet", "quintet", "septet"], "starts_relaxed": {"by the learned potential": 36, "by DFT": 12}, "in_ωB97X-D3(BJ)": {"parts": [{"part": "Fe", "count": 1, "Hirshfeld_charge_e": 0.45, "Hirshfeld_spin": 3.58}, {"part": "O", "count": 1, "distances_Å": {"Fe–O": 1.597}, "Hirshfeld_charge_e": -0.45, "Hirshfeld_spin": 0.42}], "zero_point_energy_eV": 0.059, "harmonic_wavenumbers_cm⁻¹": "946", "atoms_Å": "Fe 0.000 0.000 0.000; O -1.203 0.418 0.962"}}, {"species": "FeO⁺", "spin": "sextet", "⟨S²⟩_in_ωB97M-V": 8.77, "spins_relaxed": ["doublet", "quartet", "sextet"], "electronic_energies_of_other_low_spins_over_this_one_eV": {"quartet": {"ωB97M-V": 0.17, "PBE0-D3(BJ)": 0.33, "r²SCAN-D4": 0.62, "B2GP-PLYP-D3(BJ)": 0.69, "note": "This is a mixture of spins (⟨S²⟩ is 4.53 in ωB97M-V), so the pure quartet's gap may differ much."}}, "starts_relaxed": {"by DFT": 9}, "in_ωB97X-D3(BJ)": {"parts": [{"part": "Fe", "count": 1, "Hirshfeld_charge_e": 1.14, "Hirshfeld_spin": 3.9}, {"part": "O", "count": 1, "distances_Å": {"Fe–O": 1.623}, "Hirshfeld_charge_e": -0.14, "Hirshfeld_spin": 1.1}], "zero_point_energy_eV": 0.053, "harmonic_wavenumbers_cm⁻¹": "848", "atoms_Å": "Fe 0.000 0.000 0.000; O -1.182 0.440 1.021"}}, {"species": "FeO⁻", "spin": "quartet", "⟨S²⟩_in_ωB97M-V": 4.3, "spins_relaxed": ["doublet", "quartet", "sextet"], "electronic_energies_of_other_low_spins_over_this_one_eV": {"sextet": {"ωB97M-V": 0.24, "PBE0-D3(BJ)": 0.06, "r²SCAN-D4": 0.1, "B2GP-PLYP-D3(BJ)": 0.0}}, "starts_relaxed": {"by DFT": 9}, "in_ωB97X-D3(BJ)": {"parts": [{"part": "Fe", "count": 1, "Hirshfeld_charge_e": -0.4, "Hirshfeld_spin": 2.75}, {"part": "O", "count": 1, "distances_Å": {"Fe–O": 1.642}, "Hirshfeld_charge_e": -0.6, "Hirshfeld_spin": 0.25}], "zero_point_energy_eV": 0.052, "harmonic_wavenumbers_cm⁻¹": "839", "atoms_Å": "Fe 0.000 0.000 0.000; O -1.196 0.445 1.033"}}], "notes_on_the_results": {"doubts": ["ωB97M-V is 0.43 eV from CCSD(T) for e⁻ + FeO → Fe⁻ + O, so the main value is unsure.", "CCSD(T) is unsure, since its triples move it by 0.89 eV for e⁻ + FeO → Fe⁺ + O + 2 e⁻ (and over 0.6 eV for 3 more thresholds).", "The double hybrid lies 0.75 eV outside the other functionals' range for the vertical ionisation energy (and over 0.6 eV for the adiabatic ionisation energy and 2 thresholds). Either side may be wrong, as where one determinant describes a species badly.", "In ωB97M-V, FeO⁻ is a mixture of spins (⟨S²⟩ is 4.30, against 3.75 for a pure quartet), and no energy is corrected for that.", "The methods disagree on the spin of Fe⁺: the quartet is lower in ωB97M-V, by up to 0.13 eV. The relaxed Fe⁺ is taken as the sextet in every method.", "In ωB97M-V, FeO⁻ at the neutral's structure is a mixture of spins (⟨S²⟩ is 4.22, against 3.75 for a pure quartet), and no energy is corrected for that.", "In the reference determinant of B2GP-PLYP-D3(BJ), FeO at the anion's structure is a mixture of spins (⟨S²⟩ is 6.53, against 6.00 for a pure quintet), which makes B2GP-PLYP-D3(BJ) less sure."]}, "run_times": ["search over shapes, conformers and spins, with the learned potential OrbMol-v2 (2 atoms): 14 s on 4 vCPUs (AMD EPYC).", "ωB97X-D3(BJ) relaxations of a neutral species, with its vibrations, and its single points in four functionals and with spin–orbit coupling, and its ions at that structure, its Hartree–Fock orbitals and its dipole in small fields, in PySCF, 3 runs (1 to 2 atoms): 36 to 198 s each on 4 vCPUs (AMD EPYC).", "CCSD(T) in a quadruple-zeta basis, in PySCF, 3 runs (2 atoms): 42 to 121 s each on 8 vCPUs (AMD EPYC).", "ωB97X-D3(BJ) relaxations of a cation, with its vibrations, and its single points in four functionals and with spin–orbit coupling, in PySCF, 3 runs (1 to 2 atoms): 7 to 132 s each on 4 vCPUs (AMD EPYC).", "ωB97X-D3(BJ) relaxations of an anion, with its vibrations, and its single points in four functionals and with spin–orbit coupling, in PySCF, 3 runs (1 to 2 atoms): 10 to 201 s each on 4 vCPUs (AMD EPYC).", "CCSD(T) in a quadruple-zeta basis, in PySCF, 6 runs (1 atoms): 5 to 33 s each on 4 vCPUs (AMD EPYC)."]}